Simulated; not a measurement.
{"material": "amorphous Zr₀.₉Mg₀.₁O₁.₉ on GaN", "family": "amorphous insulators on GaN and silicon carbide", "design": {"channel": "GaN", "host": "Zr", "guest": "Mg", "share": 0.1, "nitrogen": 0}, "what": "one periodic stack of amorphous Zr₀.₉Mg₀.₁O₁.₉ and GaN(0001), with two interfaces", "formula": "Ga120Mg4Zr33H18N120O79", "method": "Quenched from the melt with the learned potential PET-MAD, and partly relaxed in r²SCAN with the channel's inner planes held. The barriers use this stack's line-up, HSE06 edges for the channel, and dielectric-dependent PBE0 edges for the vibrating glass. The channel is two mirrored halves, whose backs are capped with hydrogen and face each other across a gap.", "check_against_measurements": {"summary": "Barriers for holes were compared with 18 photoemission values from three groups, mostly of simple oxides on GaN. A change of insulator within one group's values was 0.63 eV off, against 1.03 eV for predicting no change, but among the metal oxides alone it was hardly better than predicting no change. Barriers for electrons failed the same check (1.6 eV off, no better than no change), and oxynitrides, the interface's own dipole and the other properties are unchecked.", "properties": {"barrier for holes": {"bar": "missed, with an error in a change of 0.63 eV, where 0.5 was allowed and predicting no change gives 1.03", "least_change_taken_as_resolved": "0.65 eV"}}, "failed": {"barrier for electrons": "an error in a change of 1.63 eV, against a bar of 0.50 and 1.60 for predicting no change"}}, "known_limit": "Against 12 measured cases on GaN and SiC, ten of this method's conduction edges were within about 0.8 eV, as often high as low. MgO's was about 3 eV too low, and that of an oxide of Al and Ti 1.5 eV too high. So a change in the barrier for electrons between insulators was no better than predicting none.", "caveats": ["By our own rule, a cell is partly crystallised if its cations' strongest Bragg peak is over half a perfect crystal's. Glassy ones have 0.15 to 0.4 of it, and some lie between.", "The hybrid's gaps of these glasses can miss those of real films by about 2 eV either way. Silica's is 9.9 eV against a measured 8.9 (Afanas'ev and Stesmans, 2000), and MgO's barriers on GaN are 2.3 eV for holes and 0.1 for electrons, against a measured 1.2 and 2.8 (Supardan and colleagues, 2019)."], "against_photoemission": "This very pair wasn't compared. In the check's ZrO₂ on GaN, the insulator's conduction edge over the channel's valence edge is 0.32 eV below one group's measured value, and the barrier for holes is 0.75 eV above one group's measured value. This design may miss by another amount.", "quench_ps": 13.8, "partly_crystallised": false, "strongest_bragg_peak_of_the_cations": 0.262, "barriers_ev": {"electrons": 1.407, "holes": 0.959}, "r2scan_gap_at_one_k_point_ev": 2.378, "largest_force_left_ev_angstrom": 0.107, "structure_from_learned_potential": {"lattice_angstrom": [[9.567, 5.524, 0.0], [-9.567, 5.524, 0.0], [0.0, 0.0, 44.584]], "sites_fractional": [["Ga", 0.9997, 0.4965, 0.6296], ["Ga", 0.1697, 0.8279, 0.6319], ["Ga", 0.9956, 0.994, 0.6284], ["Ga", 0.1653, 0.3325, 0.6274], ["Ga", 0.3325, 0.6611, 0.6269], ["Ga", 0.3293, 0.1634, 0.629], ["Ga", 0.4992, 0.498, 0.6297], ["Ga", 0.6696, 0.8347, 0.6313], ["Ga", 0.4987, 0.9961, 0.6291], ["Ga", 0.6632, 0.3299, 0.6275], ["Ga", 0.8344, 0.6659, 0.6297], ["Ga", 0.8324, 0.1666, 0.6286], ["N", 0.1652, 0.6624, 0.6146], ["N", 0.3318, 0.9967, 0.6158], ["N", 0.1632, 0.1621, 0.6148], ["N", 0.3343, 0.4961, 0.6137], ["N", 0.5022, 0.832, 0.6154], ["N", 0.4956, 0.3299, 0.6145], ["N", 0.6678, 0.6673, 0.616], ["N", 0.8326, 0.9997, 0.6147], ["N", 0.6631, 0.163, 0.6145], ["N", 0.8321, 0.498, 0.6154], ["N", 0.0032, 0.8298, 0.6159], ["N", 0.9984, 0.3317, 0.6143], ["Ga", 0.1661, 0.6663, 0.5711], ["Ga", 0.3326, 0.9991, 0.5715], ["Ga", 0.1663, 0.1659, 0.5709], ["Ga", 0.3339, 0.4994, 0.5705], ["Ga", 0.5013, 0.8336, 0.5713], ["Ga", 0.499, 0.3331, 0.5709], ["Ga", 0.6668, 0.6671, 0.5718], ["Ga", 0.833, 0.9998, 0.5711], ["Ga", 0.6662, 0.166, 0.5708], ["Ga", 0.8335, 0.5001, 0.5713], ["Ga", 0.0009, 0.8327, 0.5716], ["Ga", 0.9998, 0.3334, 0.5708], ["N", 0.0, 0.5, 0.5567], ["N", 0.1667, 0.8333, 0.5567], ["N", 0.0, 0.0, 0.5567], ["N", 0.1667, 0.3333, 0.5567], ["N", 0.3333, 0.6667, 0.5567], ["N", 0.3333, 0.1667, 0.5567], ["N", 0.5, 0.5, 0.5567], ["N", 0.6667, 0.8333, 0.5567], ["N", 0.5, 0.0, 0.5567], ["N", 0.6667, 0.3333, 0.5567], ["N", 0.8333, 0.6667, 0.5567], ["N", 0.8333, 0.1667, 0.5567], ["Ga", 0.0, 0.5, 0.5128], ["Ga", 0.1667, 0.8333, 0.5128], ["Ga", 0.0, 0.0, 0.5128], ["Ga", 0.1667, 0.3333, 0.5128], ["Ga", 0.3333, 0.6667, 0.5128], ["Ga", 0.3333, 0.1667, 0.5128], ["Ga", 0.5, 0.5, 0.5128], ["Ga", 0.6667, 0.8333, 0.5128], ["Ga", 0.5, 0.0, 0.5128], ["Ga", 0.6667, 0.3333, 0.5128], ["Ga", 0.8333, 0.6667, 0.5128], ["Ga", 0.8333, 0.1667, 0.5128], ["N", 0.1667, 0.6667, 0.4985], ["N", 0.3333, 1.0, 0.4985], ["N", 0.1667, 0.1667, 0.4985], ["N", 0.3333, 0.5, 0.4985], ["N", 0.5, 0.8333, 0.4985], ["N", 0.5, 0.3333, 0.4985], ["N", 0.6667, 0.6667, 0.4985], ["N", 0.8333, 1.0, 0.4985], ["N", 0.6667, 0.1667, 0.4985], ["N", 0.8333, 0.5, 0.4985], ["N", 0.0, 0.8333, 0.4985], ["N", 1.0, 0.3333, 0.4985], ["Ga", 0.1667, 0.6667, 0.4546], ["Ga", 0.3333, 1.0, 0.4546], ["Ga", 0.1667, 0.1667, 0.4546], ["Ga", 0.3333, 0.5, 0.4546], ["Ga", 0.5, 0.8333, 0.4546], ["Ga", 0.5, 0.3333, 0.4546], ["Ga", 0.6667, 0.6667, 0.4546], ["Ga", 0.8333, 1.0, 0.4546], ["Ga", 0.6667, 0.1667, 0.4546], ["Ga", 0.8333, 0.5, 0.4546], ["Ga", 0.0, 0.8333, 0.4546], ["Ga", 1.0, 0.3333, 0.4546], ["N", 0.0, 0.5, 0.4402], ["N", 0.1667, 0.8333, 0.4402], ["N", 0.0, 0.0, 0.4402], ["N", 0.1667, 0.3333, 0.4402], ["N", 0.3333, 0.6667, 0.4402], ["N", 0.3333, 0.1667, 0.4402], ["N", 0.5, 0.5, 0.4402], ["N", 0.6667, 0.8333, 0.4402], ["N", 0.5, 0.0, 0.4402], ["N", 0.6667, 0.3333, 0.4402], ["N", 0.8333, 0.6667, 0.4402], ["N", 0.8333, 0.1667, 0.4402], ["Ga", 0.0, 0.5, 0.3963], ["Ga", 0.1667, 0.8333, 0.3963], ["Ga", 0.0, 0.0, 0.3963], ["Ga", 0.1667, 0.3333, 0.3963], ["Ga", 0.3333, 0.6667, 0.3963], ["Ga", 0.3333, 0.1667, 0.3963], ["Ga", 0.5, 0.5, 0.3963], ["Ga", 0.6667, 0.8333, 0.3963], ["Ga", 0.5, 0.0, 0.3963], ["Ga", 0.6667, 0.3333, 0.3963], ["Ga", 0.8333, 0.6667, 0.3963], ["Ga", 0.8333, 0.1667, 0.3963], ["N", 0.1667, 0.6667, 0.3819], ["N", 0.3333, 1.0, 0.3819], ["N", 0.1667, 0.1667, 0.3819], ["N", 0.3333, 0.5, 0.3819], ["N", 0.5, 0.8333, 0.3819], ["N", 0.5, 0.3333, 0.3819], ["N", 0.6667, 0.6667, 0.3819], ["N", 0.8333, 1.0, 0.3819], ["N", 0.6667, 0.1667, 0.3819], ["N", 0.8333, 0.5, 0.3819], ["N", 0.0, 0.8333, 0.3819], ["N", 1.0, 0.3333, 0.3819], ["H", 0.3333, 1.0, 0.3591], ["H", 0.1667, 0.1667, 0.3591], ["H", 0.3333, 0.5, 0.3591], ["H", 0.5, 0.8333, 0.3591], ["H", 0.6667, 0.6667, 0.3591], ["H", 0.6667, 0.1667, 0.3591], ["H", 0.8333, 0.5, 0.3591], ["H", 0.0, 0.8333, 0.3591], ["H", 1.0, 0.3333, 0.3591], ["Ga", 0.0076, 0.5049, 0.9977], ["Ga", 0.1723, 0.8464, 0.9998], ["Ga", 0.002, 0.0051, 0.0011], ["Ga", 0.1739, 0.3401, 0.9969], ["Ga", 0.3405, 0.6744, 0.9968], ["Ga", 0.3354, 0.1725, 0.9985], ["Ga", 0.5047, 0.503, 0.0014], ["Ga", 0.6721, 0.8348, 0.0009], ["Ga", 0.5048, 0.0064, 0.999], ["Ga", 0.6742, 0.3401, 0.0023], ["Ga", 0.8449, 0.6721, 0.0051], ["Ga", 0.8361, 0.1704, 0.9998], ["N", 0.1735, 0.676, 0.0123], ["N", 0.3393, 0.0086, 0.0136], ["N", 0.17, 0.1738, 0.0136], ["N", 0.3381, 0.5073, 0.0132], ["N", 0.5049, 0.838, 0.0131], ["N", 0.502, 0.335, 0.0145], ["N", 0.6723, 0.6687, 0.0154], ["N", 0.8353, 0.0036, 0.0149], ["N", 0.67, 0.1691, 0.015], ["N", 0.8444, 0.5039, 0.0159], ["N", 0.0083, 0.8438, 0.0162], ["N", 0.006, 0.338, 0.0124], ["Ga", 0.1675, 0.6677, 0.057], ["Ga", 0.3344, 0.0016, 0.0577], ["Ga", 0.1675, 0.1684, 0.0576], ["Ga", 0.3331, 0.501, 0.0574], ["Ga", 0.5001, 0.8337, 0.0575], ["Ga", 0.4997, 0.3328, 0.0583], ["Ga", 0.6668, 0.6667, 0.0589], ["Ga", 0.8337, 0.0007, 0.0584], ["Ga", 0.667, 0.1661, 0.0583], ["Ga", 0.8353, 0.4996, 0.059], ["Ga", 0.0022, 0.8357, 0.0593], ["Ga", 0.0012, 0.3343, 0.0571], ["N", 0.0, 0.5, 0.0726], ["N", 0.1667, 0.8333, 0.0726], ["N", 0.0, 0.0, 0.0726], ["N", 0.1667, 0.3333, 0.0726], ["N", 0.3333, 0.6667, 0.0726], ["N", 0.3333, 0.1667, 0.0726], ["N", 0.5, 0.5, 0.0726], ["N", 0.6667, 0.8333, 0.0726], ["N", 0.5, 0.0, 0.0726], ["N", 0.6667, 0.3333, 0.0726], ["N", 0.8333, 0.6667, 0.0726], ["N", 0.8333, 0.1667, 0.0726], ["Ga", 0.0, 0.5, 0.1165], ["Ga", 0.1667, 0.8333, 0.1165], ["Ga", 0.0, 0.0, 0.1165], ["Ga", 0.1667, 0.3333, 0.1165], ["Ga", 0.3333, 0.6667, 0.1165], ["Ga", 0.3333, 0.1667, 0.1165], ["Ga", 0.5, 0.5, 0.1165], ["Ga", 0.6667, 0.8333, 0.1165], ["Ga", 0.5, 0.0, 0.1165], ["Ga", 0.6667, 0.3333, 0.1165], ["Ga", 0.8333, 0.6667, 0.1165], ["Ga", 0.8333, 0.1667, 0.1165], ["N", 0.1667, 0.6667, 0.1309], ["N", 0.3333, 1.0, 0.1309], ["N", 0.1667, 0.1667, 0.1309], ["N", 0.3333, 0.5, 0.1309], ["N", 0.5, 0.8333, 0.1309], ["N", 0.5, 0.3333, 0.1309], ["N", 0.6667, 0.6667, 0.1309], ["N", 0.8333, 1.0, 0.1309], ["N", 0.6667, 0.1667, 0.1309], ["N", 0.8333, 0.5, 0.1309], ["N", 0.0, 0.8333, 0.1309], ["N", 1.0, 0.3333, 0.1309], ["Ga", 0.1667, 0.6667, 0.1748], ["Ga", 0.3333, 1.0, 0.1748], ["Ga", 0.1667, 0.1667, 0.1748], ["Ga", 0.3333, 0.5, 0.1748], ["Ga", 0.5, 0.8333, 0.1748], ["Ga", 0.5, 0.3333, 0.1748], ["Ga", 0.6667, 0.6667, 0.1748], ["Ga", 0.8333, 1.0, 0.1748], ["Ga", 0.6667, 0.1667, 0.1748], ["Ga", 0.8333, 0.5, 0.1748], ["Ga", 0.0, 0.8333, 0.1748], ["Ga", 1.0, 0.3333, 0.1748], ["N", 0.0, 0.5, 0.1891], ["N", 0.1667, 0.8333, 0.1891], ["N", 0.0, 0.0, 0.1891], ["N", 0.1667, 0.3333, 0.1891], ["N", 0.3333, 0.6667, 0.1891], ["N", 0.3333, 0.1667, 0.1891], ["N", 0.5, 0.5, 0.1891], ["N", 0.6667, 0.8333, 0.1891], ["N", 0.5, 0.0, 0.1891], ["N", 0.6667, 0.3333, 0.1891], ["N", 0.8333, 0.6667, 0.1891], ["N", 0.8333, 0.1667, 0.1891], ["Ga", 0.0, 0.5, 0.233], ["Ga", 0.1667, 0.8333, 0.233], ["Ga", 0.0, 0.0, 0.233], ["Ga", 0.1667, 0.3333, 0.233], ["Ga", 0.3333, 0.6667, 0.233], ["Ga", 0.3333, 0.1667, 0.233], ["Ga", 0.5, 0.5, 0.233], ["Ga", 0.6667, 0.8333, 0.233], ["Ga", 0.5, 0.0, 0.233], ["Ga", 0.6667, 0.3333, 0.233], ["Ga", 0.8333, 0.6667, 0.233], ["Ga", 0.8333, 0.1667, 0.233], ["N", 0.1667, 0.6667, 0.2474], ["N", 0.3333, 1.0, 0.2474], ["N", 0.1667, 0.1667, 0.2474], ["N", 0.3333, 0.5, 0.2474], ["N", 0.5, 0.8333, 0.2474], ["N", 0.5, 0.3333, 0.2474], ["N", 0.6667, 0.6667, 0.2474], ["N", 0.8333, 1.0, 0.2474], ["N", 0.6667, 0.1667, 0.2474], ["N", 0.8333, 0.5, 0.2474], ["N", 0.0, 0.8333, 0.2474], ["N", 1.0, 0.3333, 0.2474], ["H", 0.3333, 1.0, 0.2703], ["H", 0.1667, 0.1667, 0.2703], ["H", 0.3333, 0.5, 0.2703], ["H", 0.5, 0.8333, 0.2703], ["H", 0.6667, 0.6667, 0.2703], ["H", 0.6667, 0.1667, 0.2703], ["H", 0.8333, 0.5, 0.2703], ["H", 0.0, 0.8333, 0.2703], ["H", 1.0, 0.3333, 0.2703], ["O", 0.0782, 0.8593, 0.9008], ["Zr", 0.6736, 0.2035, 0.9344], ["O", 0.2718, 0.1866, 0.8978], ["O", 0.0697, 0.0116, 0.7251], ["Zr", 0.1422, 0.0356, 0.9294], ["O", 0.0712, 0.3933, 0.8912], ["O", 0.3415, 0.4656, 0.9017], ["Zr", 0.6262, 0.3946, 0.8183], ["O", 0.6512, 0.799, 0.7885], ["O", 0.9898, 0.9866, 0.6702], ["O", 0.9995, 0.0327, 0.8408], ["O", 0.8381, 0.6674, 0.6723], ["Mg", 0.006, 0.6514, 0.6944], ["O", 0.1619, 0.8763, 0.9578], ["Zr", 0.4322, 0.1481, 0.8746], ["O", 0.1739, 0.4304, 0.7849], ["O", 0.0721, 0.5978, 0.8523], ["Zr", 0.7808, 0.1791, 0.8074], ["O", 0.8042, 0.5369, 0.8537], ["O", 0.9413, 0.1709, 0.7166], ["O", 0.5093, 0.463, 0.841], ["O", 0.2032, 0.372, 0.9557], ["Zr", 0.9581, 0.6214, 0.8156], ["Zr", 0.8715, 0.728, 0.8759], ["O", 0.1258, 0.9238, 0.7872], ["O", 0.6656, 0.1707, 0.7168], ["Zr", 0.8152, 0.993, 0.9319], ["Zr", 0.201, 0.5921, 0.7575], ["O", 0.6349, 0.3223, 0.6688], ["O", 0.667, 0.6514, 0.7219], ["O", 0.7674, 0.9068, 0.7315], ["Zr", 0.4425, 0.8583, 0.9233], ["O", 0.0384, 0.6024, 0.7765], ["O", 0.5245, 0.253, 0.9131], ["O", 0.8558, 0.2777, 0.7663], ["O", 0.3126, 0.1501, 0.6719], ["Zr", 0.4878, 0.162, 0.6946], ["O", 0.5969, 0.5316, 0.9033], ["O", 0.8273, 0.4717, 0.718], ["O", 0.4559, 0.4937, 0.7713], ["O", 0.3392, 0.6473, 0.6677], ["Mg", 0.5654, 0.1315, 0.7565], ["O", 0.9922, 0.0096, 0.9594], ["O", 0.0193, 0.7943, 0.8423], ["O", 0.3636, 0.6232, 0.724], ["O", 0.8356, 0.3858, 0.8184], ["O", 0.5841, 0.039, 0.7906], ["Zr", 0.5622, 0.7337, 0.7471], ["Zr", 0.9038, 0.4056, 0.8661], ["O", 0.1701, 0.3307, 0.6685], ["Zr", 0.8953, 0.3383, 0.703], ["O", 0.6556, 0.0067, 0.914], ["Zr", 0.3482, 0.4499, 0.8119], ["Zr", 0.417, 0.3555, 0.9261], ["O", 0.2093, 0.7554, 0.7294], ["O", 0.2648, 0.0307, 0.8483], ["O", 0.4867, 0.9876, 0.6724], ["Zr", 0.3512, 0.7888, 0.6963], ["Zr", 0.1536, 0.905, 0.7447], ["O", 0.527, 0.5025, 0.9599], ["Zr", 0.0613, 0.2199, 0.87], ["Mg", 0.3316, 0.4849, 0.6921], ["O", 0.53, 0.8856, 0.7237], ["Zr", 0.0336, 0.2482, 0.7591], ["O", 0.8761, 0.6783, 0.9644], ["Zr", 0.3967, 0.299, 0.7578], ["Zr", 0.2023, 0.8125, 0.8659], ["O", 0.2096, 0.2887, 0.8384], ["Zr", 0.0409, 0.6924, 0.9353], ["Zr", 0.1458, 0.1664, 0.693], ["O", 0.049, 0.5301, 0.9557], ["O", 0.9879, 0.4871, 0.671], ["O", 0.9699, 0.7563, 0.7256], ["O", 0.8162, 0.1792, 0.6694], ["O", 0.7946, 0.8121, 0.9089], ["O", 0.369, 0.0688, 0.7358], ["O", 0.3936, 0.7311, 0.776], ["O", 0.6925, 0.8181, 0.9595], ["O", 0.5038, 0.4966, 0.671], ["Zr", 0.4912, 0.8445, 0.8124], ["O", 0.7949, 0.308, 0.9009], ["O", 0.3099, 0.1813, 0.9567], ["Zr", 0.5211, 0.6168, 0.8722], ["O", 0.588, 0.2293, 0.8453], ["O", 0.5028, 0.013, 0.9573], ["O", 0.3355, 0.8379, 0.8343], ["O", 0.182, 0.1946, 0.775], ["O", 0.5194, 0.3325, 0.7195], ["O", 0.4836, 0.748, 0.8945], ["Zr", 0.7141, 0.6514, 0.9388], ["Zr", 0.1808, 0.093, 0.8156], ["O", 0.7011, 0.8678, 0.6724], ["O", 0.2042, 0.7006, 0.908], ["O", 0.7811, 0.5719, 0.7943], ["O", 0.1834, 0.8001, 0.6726], ["O", 0.9971, 0.089, 0.906], ["O", 0.9105, 0.2353, 0.8477], ["O", 0.0729, 0.4313, 0.7294], ["O", 0.3523, 0.6889, 0.9545], ["O", 0.7004, 0.3485, 0.9624], ["O", 0.3828, 0.9627, 0.8929], ["Mg", 0.8178, 0.4478, 0.7631], ["O", 0.8645, 0.6088, 0.9112], ["Zr", 0.2066, 0.5082, 0.9262], ["Zr", 0.8707, 0.8408, 0.7046], ["Zr", 0.8076, 0.9066, 0.819], ["O", 0.6908, 0.976, 0.8338], ["O", 0.4191, 0.6343, 0.8334], ["O", 0.6068, 0.3138, 0.7741], ["O", 0.8181, 0.152, 0.9584], ["Zr", 0.7152, 0.0159, 0.7017], ["O", 0.3925, 0.2624, 0.8046], ["Zr", 0.6627, 0.5004, 0.6964], ["O", 0.2644, 0.3113, 0.7234], ["O", 0.7238, 0.7479, 0.8511], ["O", 0.9004, 0.0961, 0.7913]]}, "structure_after_r2scan": {"lattice_angstrom": [[9.567, 5.524, 0.0], [-9.567, 5.524, 0.0], [0.0, 0.0, 44.584]], "sites_fractional": [["Ga", 0.9984, 0.4964, 0.6298], ["Ga", 0.168, 0.8275, 0.632], ["Ga", 0.9944, 0.9941, 0.6284], ["Ga", 0.1633, 0.3316, 0.6277], ["Ga", 0.331, 0.661, 0.6272], ["Ga", 0.3287, 0.1631, 0.6287], ["Ga", 0.4976, 0.4977, 0.6297], ["Ga", 0.6684, 0.8346, 0.6316], ["Ga", 0.4974, 0.9956, 0.6296], ["Ga", 0.6617, 0.3293, 0.6278], ["Ga", 0.8326, 0.6655, 0.6299], ["Ga", 0.8303, 0.166, 0.6288], ["N", 0.1639, 0.6622, 0.6147], ["N", 0.3308, 0.9962, 0.6158], ["N", 0.1625, 0.1621, 0.6148], ["N", 0.3324, 0.4956, 0.6139], ["N", 0.501, 0.8317, 0.6156], ["N", 0.4947, 0.33, 0.6145], ["N", 0.6664, 0.6672, 0.616], ["N", 0.8313, 0.9996, 0.6147], ["N", 0.6614, 0.1625, 0.6146], ["N", 0.8305, 0.4977, 0.6155], ["N", 0.0016, 0.8295, 0.6159], ["N", 0.9967, 0.3312, 0.6144], ["Ga", 0.1659, 0.6663, 0.5712], ["Ga", 0.3328, 0.999, 0.5716], ["Ga", 0.1662, 0.166, 0.571], ["Ga", 0.3337, 0.4994, 0.5707], ["Ga", 0.5011, 0.8337, 0.5715], ["Ga", 0.499, 0.3331, 0.571], ["Ga", 0.6668, 0.6673, 0.5718], ["Ga", 0.8328, 0.9999, 0.5712], ["Ga", 0.6657, 0.1658, 0.571], ["Ga", 0.8334, 0.5001, 0.5714], ["Ga", 0.0008, 0.8325, 0.5717], ["Ga", 0.9995, 0.3334, 0.5709], ["N", 0.0, 0.5, 0.5567], ["N", 0.1667, 0.8333, 0.5567], ["N", 0.0, 0.0, 0.5567], ["N", 0.1667, 0.3333, 0.5567], ["N", 0.3333, 0.6667, 0.5567], ["N", 0.3333, 0.1667, 0.5567], ["N", 0.5, 0.5, 0.5567], ["N", 0.6667, 0.8333, 0.5567], ["N", 0.5, 0.0, 0.5567], ["N", 0.6667, 0.3333, 0.5567], ["N", 0.8333, 0.6667, 0.5567], ["N", 0.8333, 0.1667, 0.5567], ["Ga", 0.0, 0.5, 0.5128], ["Ga", 0.1667, 0.8333, 0.5128], ["Ga", 0.0, 0.0, 0.5128], ["Ga", 0.1667, 0.3333, 0.5128], ["Ga", 0.3333, 0.6667, 0.5128], ["Ga", 0.3333, 0.1667, 0.5128], ["Ga", 0.5, 0.5, 0.5128], ["Ga", 0.6667, 0.8333, 0.5128], ["Ga", 0.5, 0.0, 0.5128], ["Ga", 0.6667, 0.3333, 0.5128], ["Ga", 0.8333, 0.6667, 0.5128], ["Ga", 0.8333, 0.1667, 0.5128], ["N", 0.1667, 0.6667, 0.4985], ["N", 0.3333, 1.0, 0.4985], ["N", 0.1667, 0.1667, 0.4985], ["N", 0.3333, 0.5, 0.4985], ["N", 0.5, 0.8333, 0.4985], ["N", 0.5, 0.3333, 0.4985], ["N", 0.6667, 0.6667, 0.4985], ["N", 0.8333, 1.0, 0.4985], ["N", 0.6667, 0.1667, 0.4985], ["N", 0.8333, 0.5, 0.4985], ["N", 0.0, 0.8333, 0.4985], ["N", 1.0, 0.3333, 0.4985], ["Ga", 0.1667, 0.6667, 0.4546], ["Ga", 0.3333, 1.0, 0.4546], ["Ga", 0.1667, 0.1667, 0.4546], ["Ga", 0.3333, 0.5, 0.4546], ["Ga", 0.5, 0.8333, 0.4546], ["Ga", 0.5, 0.3333, 0.4546], ["Ga", 0.6667, 0.6667, 0.4546], ["Ga", 0.8333, 1.0, 0.4546], ["Ga", 0.6667, 0.1667, 0.4546], ["Ga", 0.8333, 0.5, 0.4546], ["Ga", 0.0, 0.8333, 0.4546], ["Ga", 1.0, 0.3333, 0.4546], ["N", 0.0, 0.5, 0.4402], ["N", 0.1667, 0.8333, 0.4402], ["N", 0.0, 0.0, 0.4402], ["N", 0.1667, 0.3333, 0.4402], ["N", 0.3333, 0.6667, 0.4402], ["N", 0.3333, 0.1667, 0.4402], ["N", 0.5, 0.5, 0.4402], ["N", 0.6667, 0.8333, 0.4402], ["N", 0.5, 0.0, 0.4402], ["N", 0.6667, 0.3333, 0.4402], ["N", 0.8333, 0.6667, 0.4402], ["N", 0.8333, 0.1667, 0.4402], ["Ga", 0.0, 0.5, 0.3963], ["Ga", 0.1667, 0.8333, 0.3963], ["Ga", 0.0, 0.0, 0.3963], ["Ga", 0.1667, 0.3333, 0.3963], ["Ga", 0.3333, 0.6667, 0.3963], ["Ga", 0.3333, 0.1667, 0.3963], ["Ga", 0.5, 0.5, 0.3963], ["Ga", 0.6667, 0.8333, 0.3963], ["Ga", 0.5, 0.0, 0.3963], ["Ga", 0.6667, 0.3333, 0.3963], ["Ga", 0.8333, 0.6667, 0.3963], ["Ga", 0.8333, 0.1667, 0.3963], ["N", 0.1667, 0.6667, 0.3819], ["N", 0.3333, 1.0, 0.3819], ["N", 0.1667, 0.1667, 0.3819], ["N", 0.3333, 0.5, 0.3819], ["N", 0.5, 0.8333, 0.3819], ["N", 0.5, 0.3333, 0.3819], ["N", 0.6667, 0.6667, 0.3819], ["N", 0.8333, 1.0, 0.3819], ["N", 0.6667, 0.1667, 0.3819], ["N", 0.8333, 0.5, 0.3819], ["N", 0.0, 0.8333, 0.3819], ["N", 1.0, 0.3333, 0.3819], ["H", 0.3333, 1.0, 0.3591], ["H", 0.1667, 0.1667, 0.3591], ["H", 0.3333, 0.5, 0.3591], ["H", 0.5, 0.8333, 0.3591], ["H", 0.6667, 0.6667, 0.3591], ["H", 0.6667, 0.1667, 0.3591], ["H", 0.8333, 0.5, 0.3591], ["H", 0.0, 0.8333, 0.3591], ["H", 1.0, 0.3333, 0.3591], ["Ga", 0.0048, 0.5024, 0.998], ["Ga", 0.1692, 0.8435, 0.9997], ["Ga", 0.999, 0.0027, 0.0011], ["Ga", 0.1711, 0.3381, 0.9971], ["Ga", 0.3372, 0.6718, 0.997], ["Ga", 0.3317, 0.1696, 0.9985], ["Ga", 0.5014, 0.5, 0.0015], ["Ga", 0.6689, 0.8319, 0.001], ["Ga", 0.5011, 0.0034, 0.9992], ["Ga", 0.6708, 0.3372, 0.0023], ["Ga", 0.8421, 0.67, 0.0051], ["Ga", 0.8326, 0.1673, 0.9997], ["N", 0.1707, 0.6736, 0.0125], ["N", 0.336, 0.0061, 0.0137], ["N", 0.1671, 0.1717, 0.0138], ["N", 0.3355, 0.5053, 0.0133], ["N", 0.5021, 0.8356, 0.0132], ["N", 0.4989, 0.3321, 0.0146], ["N", 0.6695, 0.6658, 0.0155], ["N", 0.8325, 0.0012, 0.0149], ["N", 0.6672, 0.1666, 0.015], ["N", 0.8414, 0.5014, 0.0158], ["N", 0.0057, 0.8415, 0.0162], ["N", 0.003, 0.3354, 0.0125], ["Ga", 0.1674, 0.6677, 0.0571], ["Ga", 0.3339, 0.0013, 0.0577], ["Ga", 0.1671, 0.1682, 0.0576], ["Ga", 0.3329, 0.5009, 0.0575], ["Ga", 0.4996, 0.8334, 0.0575], ["Ga", 0.4992, 0.3324, 0.0582], ["Ga", 0.6664, 0.6665, 0.0589], ["Ga", 0.8333, 0.0004, 0.0583], ["Ga", 0.6666, 0.1658, 0.0582], ["Ga", 0.8351, 0.4994, 0.0589], ["Ga", 0.0019, 0.8355, 0.0592], ["Ga", 0.0008, 0.3338, 0.0571], ["N", 0.0, 0.5, 0.0726], ["N", 0.1667, 0.8333, 0.0726], ["N", 0.0, 0.0, 0.0726], ["N", 0.1667, 0.3333, 0.0726], ["N", 0.3333, 0.6667, 0.0726], ["N", 0.3333, 0.1667, 0.0726], ["N", 0.5, 0.5, 0.0726], ["N", 0.6667, 0.8333, 0.0726], ["N", 0.5, 0.0, 0.0726], ["N", 0.6667, 0.3333, 0.0726], ["N", 0.8333, 0.6667, 0.0726], ["N", 0.8333, 0.1667, 0.0726], ["Ga", 0.0, 0.5, 0.1165], ["Ga", 0.1667, 0.8333, 0.1165], ["Ga", 0.0, 0.0, 0.1165], ["Ga", 0.1667, 0.3333, 0.1165], ["Ga", 0.3333, 0.6667, 0.1165], ["Ga", 0.3333, 0.1667, 0.1165], ["Ga", 0.5, 0.5, 0.1165], ["Ga", 0.6667, 0.8333, 0.1165], ["Ga", 0.5, 0.0, 0.1165], ["Ga", 0.6667, 0.3333, 0.1165], ["Ga", 0.8333, 0.6667, 0.1165], ["Ga", 0.8333, 0.1667, 0.1165], ["N", 0.1667, 0.6667, 0.1309], ["N", 0.3333, 1.0, 0.1309], ["N", 0.1667, 0.1667, 0.1309], ["N", 0.3333, 0.5, 0.1309], ["N", 0.5, 0.8333, 0.1309], ["N", 0.5, 0.3333, 0.1309], ["N", 0.6667, 0.6667, 0.1309], ["N", 0.8333, 1.0, 0.1309], ["N", 0.6667, 0.1667, 0.1309], ["N", 0.8333, 0.5, 0.1309], ["N", 0.0, 0.8333, 0.1309], ["N", 1.0, 0.3333, 0.1309], ["Ga", 0.1667, 0.6667, 0.1748], ["Ga", 0.3333, 1.0, 0.1748], ["Ga", 0.1667, 0.1667, 0.1748], ["Ga", 0.3333, 0.5, 0.1748], ["Ga", 0.5, 0.8333, 0.1748], ["Ga", 0.5, 0.3333, 0.1748], ["Ga", 0.6667, 0.6667, 0.1748], ["Ga", 0.8333, 1.0, 0.1748], ["Ga", 0.6667, 0.1667, 0.1748], ["Ga", 0.8333, 0.5, 0.1748], ["Ga", 0.0, 0.8333, 0.1748], ["Ga", 1.0, 0.3333, 0.1748], ["N", 0.0, 0.5, 0.1891], ["N", 0.1667, 0.8333, 0.1891], ["N", 0.0, 0.0, 0.1891], ["N", 0.1667, 0.3333, 0.1891], ["N", 0.3333, 0.6667, 0.1891], ["N", 0.3333, 0.1667, 0.1891], ["N", 0.5, 0.5, 0.1891], ["N", 0.6667, 0.8333, 0.1891], ["N", 0.5, 0.0, 0.1891], ["N", 0.6667, 0.3333, 0.1891], ["N", 0.8333, 0.6667, 0.1891], ["N", 0.8333, 0.1667, 0.1891], ["Ga", 0.0, 0.5, 0.233], ["Ga", 0.1667, 0.8333, 0.233], ["Ga", 0.0, 0.0, 0.233], ["Ga", 0.1667, 0.3333, 0.233], ["Ga", 0.3333, 0.6667, 0.233], ["Ga", 0.3333, 0.1667, 0.233], ["Ga", 0.5, 0.5, 0.233], ["Ga", 0.6667, 0.8333, 0.233], ["Ga", 0.5, 0.0, 0.233], ["Ga", 0.6667, 0.3333, 0.233], ["Ga", 0.8333, 0.6667, 0.233], ["Ga", 0.8333, 0.1667, 0.233], ["N", 0.1667, 0.6667, 0.2474], ["N", 0.3333, 1.0, 0.2474], ["N", 0.1667, 0.1667, 0.2474], ["N", 0.3333, 0.5, 0.2474], ["N", 0.5, 0.8333, 0.2474], ["N", 0.5, 0.3333, 0.2474], ["N", 0.6667, 0.6667, 0.2474], ["N", 0.8333, 1.0, 0.2474], ["N", 0.6667, 0.1667, 0.2474], ["N", 0.8333, 0.5, 0.2474], ["N", 0.0, 0.8333, 0.2474], ["N", 1.0, 0.3333, 0.2474], ["H", 0.3333, 1.0, 0.2703], ["H", 0.1667, 0.1667, 0.2703], ["H", 0.3333, 0.5, 0.2703], ["H", 0.5, 0.8333, 0.2703], ["H", 0.6667, 0.6667, 0.2703], ["H", 0.6667, 0.1667, 0.2703], ["H", 0.8333, 0.5, 0.2703], ["H", 0.0, 0.8333, 0.2703], ["H", 1.0, 0.3333, 0.2703], ["O", 0.0673, 0.8504, 0.9011], ["Zr", 0.6623, 0.1949, 0.9346], ["O", 0.2605, 0.1791, 0.898], ["O", 0.0635, 0.0106, 0.7249], ["Zr", 0.1331, 0.0275, 0.9296], ["O", 0.0591, 0.384, 0.8923], ["O", 0.331, 0.4561, 0.9014], ["Zr", 0.6147, 0.3856, 0.8191], ["O", 0.6448, 0.7928, 0.7889], ["O", 0.9888, 0.9869, 0.6699], ["O", 0.9904, 0.0254, 0.8416], ["O", 0.8348, 0.6663, 0.6724], ["Mg", 0.0018, 0.6507, 0.6946], ["O", 0.1557, 0.8698, 0.9579], ["Zr", 0.4198, 0.14, 0.8747], ["O", 0.1645, 0.4253, 0.7854], ["O", 0.0612, 0.5911, 0.8535], ["Zr", 0.7696, 0.1704, 0.809], ["O", 0.7911, 0.5271, 0.8541], ["O", 0.9249, 0.1657, 0.7178], ["O", 0.4979, 0.4535, 0.8417], ["O", 0.199, 0.3692, 0.9558], ["Zr", 0.9472, 0.6108, 0.8159], ["Zr", 0.8599, 0.7172, 0.8759], ["O", 0.1146, 0.9205, 0.7871], ["O", 0.6595, 0.1681, 0.7175], ["Zr", 0.8055, 0.9839, 0.932], ["Zr", 0.1933, 0.5864, 0.7579], ["O", 0.6325, 0.3205, 0.669], ["O", 0.6604, 0.6476, 0.7222], ["O", 0.7593, 0.9022, 0.7316], ["Zr", 0.4319, 0.8512, 0.9234], ["O", 0.0338, 0.5997, 0.7772], ["O", 0.5116, 0.2432, 0.9135], ["O", 0.847, 0.2729, 0.7682], ["O", 0.3125, 0.1491, 0.6715], ["Zr", 0.4863, 0.1618, 0.6952], ["O", 0.5874, 0.524, 0.9037], ["O", 0.8228, 0.4688, 0.7181], ["O", 0.4487, 0.4877, 0.7716], ["O", 0.3366, 0.6471, 0.6679], ["Mg", 0.5549, 0.1202, 0.7572], ["O", 0.9846, 0.0025, 0.9597], ["O", 0.0073, 0.7848, 0.8423], ["O", 0.3569, 0.6203, 0.7241], ["O", 0.8265, 0.3771, 0.8198], ["O", 0.5743, 0.03, 0.7915], ["Zr", 0.5558, 0.7298, 0.7476], ["Zr", 0.8936, 0.3975, 0.8669], ["O", 0.1658, 0.3268, 0.6687], ["Zr", 0.891, 0.3361, 0.7028], ["O", 0.6447, 0.9969, 0.9146], ["Zr", 0.3381, 0.4423, 0.8117], ["Zr", 0.4072, 0.3481, 0.9262], ["O", 0.2013, 0.7506, 0.7296], ["O", 0.2532, 0.0226, 0.8481], ["O", 0.4857, 0.9861, 0.6727], ["Zr", 0.3455, 0.786, 0.6969], ["Zr", 0.1442, 0.9004, 0.7449], ["O", 0.5201, 0.4948, 0.9602], ["Zr", 0.0528, 0.212, 0.8706], ["Mg", 0.3279, 0.483, 0.6922], ["O", 0.5226, 0.884, 0.7246], ["Zr", 0.0192, 0.2416, 0.7603], ["O", 0.8702, 0.6737, 0.9645], ["Zr", 0.3905, 0.2935, 0.758], ["Zr", 0.1913, 0.8051, 0.8657], ["O", 0.1987, 0.2818, 0.8384], ["Zr", 0.0327, 0.6858, 0.9353], ["Zr", 0.1493, 0.164, 0.6927], ["O", 0.0427, 0.5255, 0.9561], ["O", 0.9854, 0.4868, 0.6711], ["O", 0.9623, 0.7543, 0.7256], ["O", 0.8101, 0.1771, 0.6694], ["O", 0.7865, 0.8036, 0.9094], ["O", 0.3611, 0.0654, 0.7356], ["O", 0.3862, 0.724, 0.7764], ["O", 0.6849, 0.8105, 0.9599], ["O", 0.5005, 0.495, 0.6709], ["Zr", 0.482, 0.8357, 0.8131], ["O", 0.7805, 0.298, 0.901], ["O", 0.3008, 0.1746, 0.957], ["Zr", 0.5092, 0.6071, 0.8725], ["O", 0.5757, 0.2192, 0.8455], ["O", 0.4929, 0.0062, 0.9577], ["O", 0.3241, 0.8284, 0.8342], ["O", 0.1741, 0.1927, 0.7748], ["O", 0.5187, 0.3316, 0.7198], ["O", 0.4707, 0.7368, 0.8954], ["Zr", 0.7064, 0.6426, 0.939], ["Zr", 0.1708, 0.0888, 0.8156], ["O", 0.6996, 0.8666, 0.6727], ["O", 0.1961, 0.6936, 0.9085], ["O", 0.7708, 0.5591, 0.7944], ["O", 0.1804, 0.7999, 0.6727], ["O", 0.9875, 0.0804, 0.9064], ["O", 0.8991, 0.2254, 0.8491], ["O", 0.0655, 0.4253, 0.7298], ["O", 0.3458, 0.6838, 0.9548], ["O", 0.6913, 0.3418, 0.9623], ["O", 0.3713, 0.9553, 0.893], ["Mg", 0.8047, 0.4385, 0.763], ["O", 0.8555, 0.5992, 0.9115], ["Zr", 0.1997, 0.5032, 0.9259], ["Zr", 0.8658, 0.8422, 0.7043], ["Zr", 0.7986, 0.8992, 0.82], ["O", 0.68, 0.9661, 0.8351], ["O", 0.4104, 0.6265, 0.8337], ["O", 0.5946, 0.302, 0.7747], ["O", 0.8087, 0.1441, 0.9586], ["Zr", 0.7085, 0.0146, 0.7023], ["O", 0.3824, 0.2564, 0.8049], ["Zr", 0.6592, 0.5003, 0.6967], ["O", 0.2662, 0.3092, 0.7226], ["O", 0.7134, 0.7398, 0.8519], ["O", 0.8905, 0.0889, 0.7924]]}, "definitions": "The barrier for holes is the channel's valence edge less the insulator's, and that for electrons is the insulator's conduction edge less the channel's. By our own rule, the glass's valence edge passes over one filled level for every 20 anions, which in oxides usually puts it 0.2 to 0.7 eV under the highest, and with nitrogen can put it further. Its conduction edge passes over up to as many empty levels that are spread over fewer than ten atoms.", "run_times": ["r²SCAN and HSE06 on the channel's crystal (4 atoms): 11 s on 16 vCPUs (Intel Xeon).", "melt, quench and vibrations of the glass with PET-MAD, 6 runs (104 atoms): 2,527 to 2,628 s each on 4 vCPUs (AMD EPYC).", "r²SCAN relaxation of the glass in the DFT code, 6 runs (104 atoms): 164 to 568 s each on 16 vCPUs (AMD EPYC).", "levels of the glass in the DFT code, once with HSE06 and twice with dielectric-dependent PBE0, 6 runs (104 atoms): 197 to 679 s each on 16 vCPUs (AMD EPYC, Intel Xeon).", "melt and quench of the insulator on the channel with PET-MAD, 10 runs (284 atoms): 580 to 3,036 s each on 16 vCPUs (AMD EPYC, Intel Xeon).", "r²SCAN relaxation of the stack in the DFT code, 10 runs (374 atoms): 377 to 968 s each on 16 vCPUs (Intel Xeon)."]}